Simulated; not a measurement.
{"formula": "CdPdTeO6", "space_group": "P-31c", "property": "Bader charges", "method": {"name": "r²SCAN, with Bader's analysis of the density", "program": "our DFT code", "known_error": "In our tests on over 100 crystals, our DFT code's and VASP's mean charges of an element differed by 0.01 e in the median, and by about 0.3 e at most, in perchlorates, where our DFT code's match a calculation with all the electrons."}, "notes": ["A Bader charge is not an oxidation state: in a salt it's usually smaller, and in an alloy it also counts how the atoms share the space.", "Our own script averages the atoms' charges, and gives any maximum of the density on a bond between two like atoms of a non-metal or metalloid to those atoms.", "The values leave out spin–orbit coupling.", "The remaining notes are on the crystal's structure and ground state.", "The gap of an oxide of Zn, Cd, In or tetravalent Sn in r²SCAN is often half the real one."], "values": {"mean_charges_e": {"Cd": 1.46, "Pd": 1.53, "Te": 3.37, "O": -1.06}, "mean_basin_volumes_Å3": {"Cd": 14.5, "Pd": 10.9, "Te": 8.7, "O": 12.9}}, "structure": {"cell": {"a": 5.164, "c": 9.677}, "sites": [["Cd", "2b", 0, 0, 0], ["Pd", "2c", "1/3", "2/3", 0.25], ["Te", "2d", "2/3", "1/3", 0.25], ["O", "12i", 0.0084, 0.3677, 0.6393]], "relaxed_in": "r²SCAN", "starting_structure": "a calculated one from the Alexandria database"}, "ground_state": {"method": "r²SCAN", "program": "our DFT code", "energy_above_hull_meV_per_atom": 0, "magnetic_order": "none"}, "run_times": {"this_property": ["Our DFT code, r²SCAN single point with Bader charges (18 atoms, 196 k-points): 14 s on 4 vCPUs (AMD EPYC)."]}}